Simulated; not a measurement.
{"formula": "CeCu2Zn3", "space_group": "P6/mmm", "property": "orbital make-up of the electronic states", "method": {"name": "r²SCAN, with Löwdin's projections of the states", "program": "our DFT code", "known_error": "In our tests on 61 crystals, our DFT code and VASP agreed within 0.05 eV on a centre and 1 point on a share nine times in ten, but another choice of orbitals often changes a share by 10 to 60% of itself, and typically moves a centre by 0.1 eV, or by 0.3 for an early metal's d and 0.7 for a metal's p."}, "notes": ["Our DFT code projects the states on free atoms' orbitals, made orthogonal by Löwdin's method, and our own script averages over energy, so counts and shares are approximate.", "A shell's centre is the mean energy of the middle 80% of its filled states, over all its element's atoms, and its marks are the means around their 10% and 90% points. Its count includes its share of the bonds, so a formally empty shell has one too.", "In our tests against measurement (in arXiv:1505.05245 and arXiv:2007.11150), r²SCAN put the d states of Zn and Cd 1.6 to 3.2 eV too high.", "Energies are from the Fermi level, and states are counted down to −12 eV, or −17 for Ce 5d and Zn 3d. A shell may have gaps between its marks, so its centre is a mean and needn't be a level. Weight in a distant band can pull a mark far out, and the centre too.", "Densities of states are of both spins, and are converged to about 5%, except beside narrow peaks and in dips. Those at the Fermi level are averaged over about 0.1 eV, so beside a steep edge they take in its tail.", "The rest of the states lies in shells that aren't named, such as most elements' outer s, or in no orbital, as between the atoms. Most metals' empty p shells aren't projected on, so their neighbours' counts and shares take in part of that weight.", "The d shell of Ce is wide enough to take in part of the neighbours' states, so its weight in the filled states and at the Fermi level can be too high.", "These states are calculated without spin–orbit coupling, which would split Ce 4f.", "The remaining notes are on the crystal's structure and ground state.", "r²SCAN leaves the 4f electron of trivalent Ce at the Fermi level, which can make an insulator a metal. A partly filled 4f shell has several states in r²SCAN, and a calculation can end in one that is up to 0.1 eV per atom above the lowest.", "r²SCAN can give a metal moments that are too large, or that the real one lacks, and can choose the wrong order."], "values": {"filled_shells": {"Ce 5d": {"electrons_per_atom": 3.0, "centre_eV": -2.1, "lower_mark_eV": -6.2, "upper_mark_eV": -0.3}, "Ce 4f": {"electrons_per_atom": 1.1, "centre_eV": -0.35, "lower_mark_eV": -1.9, "upper_mark_eV": -0.1}, "Cu 3d": {"electrons_per_atom": 9.7, "centre_eV": -3.23, "lower_mark_eV": -3.9, "upper_mark_eV": -2.5}, "Zn 3d": {"electrons_per_atom": 10.0, "centre_eV": -7.4, "lower_mark_eV": -7.9, "upper_mark_eV": -7.0}}, "states_at_the_fermi_level_per_eV_per_atom": 0.65, "mean_states_per_eV_per_atom_in_ranges_from_the_fermi_level": {"−1.5 to 0 eV": 0.56, "−0.3 to 0 eV": 0.76, "0 to 0.3 eV": 0.6, "0 to 1.5 eV": 1.21}, "shares_at_the_fermi_level_percent": {"Ce 4f": 35, "Ce 5d": 27, "Cu 3d": 5, "Zn 3d": 1, "the rest": 33}, "states_at_the_fermi_level_per_eV_per_atom_of_its_element": {"Ce 5d": 1.06, "Ce 4f": 1.37, "Cu 3d": 0.092, "Zn 3d": 0.01}}, "structure": {"cell": {"a": 5.199, "c": 4.198}, "sites": [["Ce", "1a", 0, 0, 0], ["Cu", "2c", "1/3", "2/3", 0], ["Zn", "3g", 0.5, 0, 0.5]], "relaxed_in": "r²SCAN", "starting_structure": "a measured one from the Crystallography Open Database"}, "ground_state": {"method": "r²SCAN", "program": "our DFT code", "energy_above_hull_meV_per_atom": 0, "magnetic_order": "antiferromagnetic"}, "notes_on_the_results": {"notes": ["Within 1.5 eV of the Fermi level the density of states, per eV and atom and averaged over about 0.1 eV, is highest (2.92) at +1.40 eV. Within 1.5 eV of the Fermi level it is lowest (0.36) at the lower end of that range."]}, "run_times": {"this_property": ["Our DFT code, r²SCAN single point with density of states (12 atoms, 252 k-points, 1,664-point k-mesh for the density of states, spin-polarised): 55 s on 16 vCPUs (AMD EPYC)."]}}